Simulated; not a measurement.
{"formula": "CaLaY2S4", "space_group": "P2/m", "property": "optical response and colour of a metal", "method": {"name": "r²SCAN", "program": "dft", "known_error": "In our tests on 21 metals, its reflectance near 633 nm missed the measured one by 4 percentage points in the median, but by 19 to 28 in copper, TiN and AuAl₂, and in an earlier test by 38 in VN."}, "notes": ["The spectrum is that of independent particles, without local fields or spin–orbit coupling. The free electrons' damping isn't calculated, but taken as 0.1 eV. The transitions between bands are smeared by 0.1 eV, and their lifetimes, which would smooth peaks and dips, are left out.", "A reflectance is a flat surface's at normal incidence, and the colour is that of its mirror reflection in daylight. They and ε are means over polarisations. The film is free-standing and has that mean ε, and the sunlight is AM1.5G. The sphere is far smaller than the wavelength, and a value for a range is a mean over photon energy. The dip is the lowest clear local minimum from 390 to 750 nm, and its place is only rough.", "r²SCAN misplaces the f levels of La, so the transitions from or to them are unreliable.", "The lowest plasmon is taken as the first energy at which ε₁ rises through zero with an ε₂ under 2, or under 5 if that zero is sharp. The strongest peak of energy loss can lie far higher."], "values": {"unscreened_plasma_energy_of_free_electrons_eV": 4.66, "least_unscreened_plasma_energy_over_polarisations_eV": 4.44, "polarisation_of_plasmon_and_onset": "in the direction in which the crystal conducts best", "lowest_plasmon_eV": 2.64, "interband_onset_eV": null, "width_of_clear_window_above_plasmon_eV": 0.0, "reflectance_percent": {"450 nm": 11, "550 nm": 38, "633 nm": 61, "650 nm": 66}, "permittivity_at_633_nm": {"ε1": -3.0, "ε2": 2.0}, "dip_in_reflectance": {"wavelength_nm": 400, "reflectance_percent": 4}, "interband_ε2": {"0.5 eV": 58, "0.75 eV": 16, "1 eV": 5.2, "1.25 eV": 2.6, "1.5 eV": 1.7, "2 eV": 1.8, "3 eV": 0.97, "5 eV": 3.5}, "plasmonic_quality_−ε1/ε2_at_633_nm": 1.5, "colour_CIELAB": {"L*": 70, "a*": 6, "b*": 45, "C*": 46}, "sunlight_absorbed_by_an_opaque_piece_percent": 37, "daylight_through_a_10_nm_film_percent": 79, "width_of_hyperbolic_range_eV": 0.0, "absorption_of_a_small_sphere_in_water_um2_per_um3": {"400 to 700 nm": 47, "700 to 1350 nm": 11}, "mean_interband_ε2_from_800_to_2500_nm": 12}, "structure": {"cell": {"a": 6.941, "b": 3.975, "c": 6.945, "beta": 109.2}, "sites": [["Ca", "1a", 0, 0, 0], ["La", "1e", 0.5, 0.5, 0], ["Y", "1f", 0, 0.5, 0.5], ["Y", "1g", 0.5, 0, 0.5], ["S", "2m", 0.2376, 0, 0.7356], ["S", "2n", 0.2468, 0.5, 0.2599]], "relaxed_in": "r²SCAN", "starting_structure": "a calculated one from the Alexandria database"}, "ground_state": {"method": "r²SCAN", "program": "dft", "energy_above_hull_meV_per_atom": 24, "magnetic_order": "none"}, "notes_on_the_results": {"notes": ["The free electrons' plasma energy is 4.66 eV (5.0 along b, 4.5 at 31° from c and 4.4 at 50° from a). The plasmon is given for light polarised in the direction in which the crystal conducts best. With the transitions between bands, the lowest plasmon lies at 2.64 eV, where that polarisation's ε₁ rises through zero and ε₂, with the free electrons' part, is 1.6.", "Up to 8 eV, the mean ε₂ of the transitions between bands has local peaks of 2.0 at 2.2 eV and 7.7 at 6.6 eV. For light polarised in the direction in which the crystal conducts best, the ε₂ of the transitions between bands is already over 1 at 0.3 eV, the lowest energy that is looked at, so no onset is given. But it falls under 1 higher up. Counting only energies below 5 eV, it stays there longest from 2.96 eV, and that stretch ends at 3.96 eV. It is over 1 at the plasmon, so no clear window, in which it would stay under 1, opens there.", "At 633 nm, depending on the polarisation, the reflectance runs from 58 to 63%, a contrast of 6 points by the unrounded values.", "Between 0.5 and 5 eV, a small sphere of it in water absorbs with its most prominent peak at 1.88 eV, where its cross-section for each volume is 105 μm² per μm³ and ε is −3.5 + 1.5i for the polarisation that absorbs most. The sphere's plasmon needs ε₁ near −3.5 and a small ε₂.", "From 2.50 eV to 2.65 eV, ε₁ is negative for one polarisation and positive for another. But to count as hyperbolic it has to be larger in size than ε₂ in both, and no such range is 0.05 eV wide. Within that stretch it comes nearest at 2.59 eV, where ε is −0.26 + 1.4i at 5° from c and 0.31 + 1.8i nearly perpendicular to the bc plane."]}, "run_times": {"this_property": ["r²SCAN single point with independent-particle optics (8 atoms, 336 k-points, 168-point k-mesh for the optics, 114 bands, k·p interpolation between the k-points): 94 s on 4 vCPUs (AMD EPYC)."]}}